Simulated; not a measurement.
{"property": "binding energies and charge levels of a defect pair", "host": "rock-salt MgO", "formula": "MgO", "space_group": "Fm-3m", "defect": "N on a site of O next to N on a site of O", "symbol": "N_O–N_O", "method": "The defects' values and the gaps are calculated by DFT, and not measured. The main ones are the hybrid HSE06's, with PBE0's and r²SCAN's beside them where those were obtained. The program is the DFT code, a plane-wave PAW code, at 420 eV, with one mean-value k-point in each supercell. In every functional the cell is held at r²SCAN's lattice, and the host's sites and the distances between them are r²SCAN's. At each charge r²SCAN relaxed many starts in the small cell (sites, bonds made or broken, spins and random moves), and the best of those in the main cell. HSE06 then relaxed the best few at the charges that might be stable, with further starts where a carrier might settle on one atom. PBE0, whose gap is wider, relaxed HSE06's lowest states again. Charged cells have Kumagai and Oba's correction (Phys. Rev. B 89, 195205), by our own code, with the static permittivity. Band edges are the perfect crystal's in the same functional, a hybrid's from a coarse mesh plus r²SCAN's change to a fine one, and they aren't shifted to the measured gap. As a check of the size, r²SCAN's lowest structures were relaxed again in the large cell. There is no spin–orbit coupling, dispersion term or vibrational energy. Each run's spin is collinear and fixed. Open shells with no net spin were tried only on dangling bonds in a covalent crystal, or where some moments had turned over by themselves. Holes on separate anions were mostly tried only with parallel spins, so their net spin is undecided.", "known_error": "Against 60 measured levels of pairs, most of them in Si and none a deep one in an oxide, this method's HSE06 missed by 0.09 eV on average and by at most 0.42, so close levels or spins may be in the wrong order, and 14 of the 60 came out metastable or at or beyond a band's edge. Against 18 measured binding energies HSE06 missed by 0.21 eV on average and by at most 0.74, nearly always binding too strongly. Other functionals' values weren't checked against measurements. Levels in wide-gap oxides and nitrides are probably less sure, since they move with the share of exact exchange. The large cell moved about 95% of r²SCAN's levels and bindings by 0.09 eV or less, though it tends to move a layered host's further. Searching 61 defects again, with three times the random moves, found a lower state in HSE06 for 5 of them, by 0.2 to 0.5 eV, and at 7 of 183 stable charges.", "definitions": "The two parts are nearest neighbours of their kinds of site, and an interstitial lies beside its partner or on an atom beside it. A binding energy is the separate parts' energy less the pair's, so it's positive where they attract. At a fixed charge the parts share it in the cheapest way that their counted states allow, which may leave a hole (h⁺) or an electron (e⁻) to the crystal. At a given Fermi level each has its own stable charge, and electrons come and go at that level. A neutral defect is the lowest of its neutral state and its charged ones with their carriers given to the crystal, at the band's edge or self-trapped. Each charge has the lowest sites, shape and spin that were found for it, so a level may join states on unlike sites. Levels are thermodynamic. Stable charges, structures and unlabelled values are HSE06's. A level at or just beyond an edge is of a localised state, and may lie inside the real gap, above all where HSE06's is too narrow. Another functional's values are for the same charges, from its own valence band, and may lie outside its own gap. They're left out where no such state was obtained in it, or its lowest isn't counted. A state isn't counted if a carrier has over 30% of its weight spread on the far half of the atoms, so shallow, hydrogen-like levels are missing, and such a donor or acceptor shows as charged across the gap. Nor is one in which the host breaks down at an extreme charge, by joining its anions with more holes than the parts bring or by further atoms leaving their sites, though most that have a milder charge's shape do count, as do most pairs with v_O at +2. Such states weren't searched in full. A state's energy is its cell's less the perfect cell's, with its electrons exchanged at the valence band's top and no reservoir for its atoms. Its nearest atoms are in Å from its middle. An atom's moment is the spin in its share of the cell, which can be a neighbour's dangling bond's. A small v is a vacancy.", "notes_with_values_in_HSE06_unless_they_name_another_method": ["Some of these results are doubtful; see the notes after them."], "band_gap_eV": {"HSE06": 6.54, "PBE0": 7.28, "r2SCAN": 5.68}, "binding_energies": {"at_fixed_charge": [{"reaction": "N_O(+1) + N_O(+3) → N_O–N_O(+4)", "binding_eV": {"HSE06": 3.78, "PBE0": 3.78, "r2SCAN": 3.89, "r2SCAN_in_the_large_cell": 3.93}}, {"reaction": "N_O(+1) + N_O(+2) → N_O–N_O(+3)", "binding_eV": {"HSE06": 4.03, "PBE0": 4.03, "r2SCAN": 3.75, "r2SCAN_in_the_large_cell": 3.79}}, {"reaction": "N_O(+1) + N_O(+1) → N_O–N_O(+2)", "binding_eV": {"HSE06": 2.8, "PBE0": 2.8, "r2SCAN": 2.2, "r2SCAN_in_the_large_cell": 2.25}}, {"reaction": "N_O(-1) + N_O(0) → N_O–N_O(-1)", "binding_eV": {"HSE06": 0.46, "PBE0": 0.45, "r2SCAN": 0.54, "r2SCAN_in_the_large_cell": 0.53}}, {"reaction": "N_O(-1) + N_O(-1) → N_O–N_O(-2)", "binding_eV": {"HSE06": -0.52, "PBE0": -0.52, "r2SCAN": -0.53, "r2SCAN_in_the_large_cell": -0.51}}], "by_fermi_level_in_HSE06": [{"fermi_level": "the valence band's top", "reaction": "N_O(+4) + N_O(+4) + 4 e⁻ → N_O–N_O(+4)", "binding_eV": {"HSE06": 2.78}}, {"fermi_level": "mid-gap", "reaction": "N_O(-1) + N_O(-1) → N_O–N_O(-1) + e⁻", "binding_eV": {"HSE06": -0.36}}, {"fermi_level": "the conduction band's bottom", "reaction": "N_O(-1) + N_O(-1) → N_O–N_O(-2)", "binding_eV": {"HSE06": -0.52}}], "between_neutral_defects_in_HSE06": {"binding_eV": {"HSE06": 0.18}, "with_their_carriers_in_the_crystal": []}, "further_apart_in_r2SCAN": {"charge": -2, "about": "Some pairings beyond nearest neighbours, on the nearest pair's kinds of site, each relaxed once at its spin, with no search. A negative energy means that it's bound more strongly.", "pairings": [{"sites_apart_Å": 4.21, "energy_above_the_nearest_pair_eV": {"r2SCAN": -0.2}}]}}, "stable_charges_in_HSE06": [4, 3, 2, -1, -2], "charge_transition_levels": [{"transition": "(+4/+3)", "above_valence_band_eV": {"HSE06": 0.2, "PBE0": 0.57, "r2SCAN": -0.44, "r2SCAN_in_the_large_cell": -0.38}, "below_conduction_band_in_HSE06_eV": 6.34}, {"transition": "(+3/+2)", "above_valence_band_eV": {"HSE06": 1.36, "PBE0": 1.73, "r2SCAN": 0.54, "r2SCAN_in_the_large_cell": 0.56}, "below_conduction_band_in_HSE06_eV": 5.18}, {"transition": "(+2/-1)", "above_valence_band_eV": {"HSE06": 2.31, "PBE0": 2.69, "r2SCAN": 1.42, "r2SCAN_in_the_large_cell": 1.44}, "below_conduction_band_in_HSE06_eV": 4.23}, {"transition": "(-1/-2)", "above_valence_band_eV": {"HSE06": 3.42, "PBE0": 3.8, "r2SCAN": 2.83, "r2SCAN_in_the_large_cell": 2.8}, "below_conduction_band_in_HSE06_eV": 3.12}], "levels_of_metastable_charges_between": [{"transition": "(+2/+1)", "above_valence_band_eV": {"HSE06": 2.4, "r2SCAN": 1.56}, "below_conduction_band_in_HSE06_eV": 4.15}, {"transition": "(+1/0)", "above_valence_band_eV": {"HSE06": 2.36, "r2SCAN": 1.26}, "below_conduction_band_in_HSE06_eV": 4.18}, {"transition": "(0/-1)", "above_valence_band_eV": {"HSE06": 2.17, "r2SCAN": 1.44}, "below_conduction_band_in_HSE06_eV": 4.37}], "parts_alone": {"N_O": {"stable_charges_in_HSE06": [4, 3, 1, 0, -1], "charge_transition_levels": [{"transition": "(+4/+3)", "above_valence_band_eV": {"HSE06": 0.21, "PBE0": 0.58, "r2SCAN": -0.62, "r2SCAN_in_the_large_cell": -0.57}, "below_conduction_band_in_HSE06_eV": 6.33}, {"transition": "(+3/+1)", "above_valence_band_eV": {"HSE06": 0.29, "PBE0": 0.66, "r2SCAN": -0.79, "r2SCAN_in_the_large_cell": -0.75}, "below_conduction_band_in_HSE06_eV": 6.25}, {"transition": "(+1/0)", "above_valence_band_eV": {"HSE06": 1.07, "PBE0": 1.45, "r2SCAN": 0.42, "r2SCAN_in_the_large_cell": 0.43}, "below_conduction_band_in_HSE06_eV": 5.47}, {"transition": "(0/-1)", "above_valence_band_eV": {"HSE06": 2.45, "PBE0": 2.84, "r2SCAN": 1.77, "r2SCAN_in_the_large_cell": 1.76}, "below_conduction_band_in_HSE06_eV": 4.1}], "levels_of_metastable_charges_between": [{"transition": "(+3/+2)", "above_valence_band_eV": {"HSE06": 0.45, "PBE0": 0.82, "r2SCAN": -0.57, "r2SCAN_in_the_large_cell": -0.53}, "below_conduction_band_in_HSE06_eV": 6.09}, {"transition": "(+2/+1)", "above_valence_band_eV": {"HSE06": 0.12, "PBE0": 0.5, "r2SCAN": -1.01, "r2SCAN_in_the_large_cell": -0.98}, "below_conduction_band_in_HSE06_eV": 6.42}]}}, "states": [{"method": "HSE06", "charge": 4, "stable_for_fermi_levels_eV": [0.0, 0.2], "net_spin_μB": 0, "structure": "One N lies on a 6-fold site of O, with 1 N at 1.11 Å, 6 Mg at 2.20 to 2.65 Å and 5 O at 2.78 to 2.80 Å. One N lies 0.89 Å from a 6-fold site of O, with 1 N at 1.11 Å, 4 Mg at 2.08 to 2.50 Å and 4 O at 2.52 Å. A 6-fold site of O is empty, 3.19 Å from the N and 2.08 Å from the N. Those two atoms are 1.11 Å apart.", "energy_eV": {"HSE06": 367.447}, "of_which_Kumagai_Oba_correction_eV": 2.964, "nearest_atoms": ["N -1.01 -1.02 0.00", "N -0.23 -0.23 0.00", "Mg -1.17 1.63 0.00", "Mg 1.62 -1.17 0.00", "Mg -0.90 -3.22 0.00", "Mg -3.22 -0.90 0.00", "Mg 1.25 1.25 -2.28", "Mg 1.24 1.25 2.28", "Mg 3.58 1.26 0.00", "Mg -0.87 -0.87 -2.33", "Mg -0.87 -0.87 2.33", "Mg 1.26 3.58 0.00", "O -0.81 1.23 -1.97", "O 1.22 -0.81 1.97", "O -0.82 1.23 1.97", "O 1.22 -0.81 -1.97", "O -2.97 -2.98 -0.01", "O -2.91 -0.85 2.05", "O -2.91 -0.85 -2.05", "O -0.85 -2.92 2.05", "O -0.85 -2.92 -2.06", "O 3.28 1.23 2.03", "O 3.29 1.24 -2.03", "O 1.23 3.29 -2.04", "O 1.23 3.29 2.04", "O 3.30 3.31 0.00"], "next_state_found": {"method": "HSE06", "higher_by_eV": {"HSE06": 0.54}, "net_spin_μB": 0, "structure": "One N lies 0.55 Å from a 6-fold site of O, with 1 N at 1.09 Å and 5 Mg at 1.91 to 2.45 Å. One N lies 0.55 Å from a 6-fold site of O, with 1 N at 1.09 Å and 5 Mg at 1.91 to 2.45 Å. A 6-fold site of O is empty, 3.00 Å from the N and 2.99 Å from the N. Those two atoms are 1.09 Å apart."}}, {"method": "HSE06", "charge": 3, "stable_for_fermi_levels_eV": [0.2, 1.36], "net_spin_μB": 1, "structure": "One N lies on a 6-fold site of O, with 1 N at 1.18 Å and 6 Mg at 2.17 to 2.54 Å. One N lies between the sites, with 1 N at 1.18 Å and 4 Mg at 1.98 to 2.51 Å. A 6-fold site of O is empty, 3.12 Å from the N and 1.94 Å from the N. Those two atoms are 1.18 Å apart. Its largest moments, in μB, are 0.45 on N and 0.38 on N.", "energy_eV": {"HSE06": 367.648}, "of_which_Kumagai_Oba_correction_eV": 1.685, "nearest_atoms": ["N -1.01 -1.01 0.00", "N -0.18 -0.18 0.00", "Mg -1.20 1.52 0.00", "Mg 1.51 -1.21 0.00", "Mg -3.18 -0.93 0.00", "Mg -0.93 -3.18 0.00", "Mg 1.18 1.18 2.28", "Mg 1.18 1.18 -2.28", "Mg -0.92 -0.92 -2.29", "Mg -0.92 -0.92 2.29", "Mg 3.52 1.20 0.00", "Mg 1.20 3.52 0.00", "O -0.89 1.20 -2.06", "O -0.89 1.20 2.06", "O 1.20 -0.89 2.06", "O 1.20 -0.89 -2.06", "O -3.02 -3.02 -0.01", "O -2.98 -0.90 2.08", "O -2.98 -0.90 -2.08", "O -0.90 -2.99 -2.09", "O -0.90 -2.99 2.08", "O 3.23 1.18 2.04", "O 3.23 1.18 -2.03", "O 1.18 3.24 -2.04", "O 1.18 3.24 2.04", "O 3.25 3.25 0.00"]}, {"method": "HSE06", "charge": 2, "stable_for_fermi_levels_eV": [1.36, 2.31], "net_spin_μB": 2, "structure": "One N lies 0.82 Å from a 6-fold site of O, with 1 N at 1.29 Å and 4 Mg at 2.03 to 2.32 Å. One N lies 0.87 Å from a 6-fold site of O, with 1 N at 1.29 Å and 4 Mg at 2.01 to 2.34 Å. Those two atoms are 1.29 Å apart. Its largest moments, in μB, are 0.84 on N and 0.83 on N.", "energy_eV": {"HSE06": 369.005}, "of_which_Kumagai_Oba_correction_eV": 0.742, "nearest_atoms": ["N -0.46 0.00 0.46", "N 0.46 0.00 -0.46", "Mg 1.37 0.00 1.34", "Mg -1.33 0.00 -1.37", "Mg -1.00 -2.19 1.00", "Mg -0.99 2.19 1.00", "Mg 1.03 -2.19 -1.03", "Mg 1.03 2.19 -1.03", "O -1.08 2.14 -1.12", "O 1.11 2.14 1.08", "O -1.08 -2.14 -1.12", "O 1.11 -2.14 1.08", "Mg -3.29 0.00 1.00", "Mg -1.01 0.00 3.29", "Mg 3.32 0.00 -1.04", "Mg 1.05 0.00 -3.33"]}, {"method": "HSE06", "charge": 1, "stable_for_fermi_levels_eV": null, "net_spin_μB": 1, "structure": "One N lies 0.76 Å from a 6-fold site of O, with 1 N at 1.46 Å and 4 Mg at 1.97 to 2.25 Å. One N lies 0.75 Å from a 6-fold site of O, with 1 N at 1.46 Å and 4 Mg at 1.97 to 2.25 Å. Those two atoms are 1.46 Å apart. Its largest moments, in μB, are 0.42 on N and 0.42 on N.", "energy_eV": {"HSE06": 371.401}, "of_which_Kumagai_Oba_correction_eV": 0.176}, {"method": "HSE06", "charge": 0, "stable_for_fermi_levels_eV": null, "net_spin_μB": 2, "structure": "One N lies on a 6-fold site of O, with 6 Mg at 2.14 to 2.18 Å. One N lies on a 6-fold site of O, with 6 Mg at 2.11 to 2.14 Å. Those two atoms are 2.91 Å apart. Its largest moments, in μB, are 0.92 on N and 0.72 on N.", "energy_eV": {"HSE06": 373.761}, "of_which_Kumagai_Oba_correction_eV": 0}, {"method": "HSE06", "charge": -1, "stable_for_fermi_levels_eV": [2.31, 3.42], "net_spin_μB": 1, "structure": "One N lies on a 6-fold site of O, with 6 Mg at 2.09 to 2.12 Å. One N lies on a 6-fold site of O, with 6 Mg at 2.09 to 2.11 Å. Those two atoms are 2.88 Å apart. Its largest moments, in μB, are 0.44 on N and 0.44 on N.", "energy_eV": {"HSE06": 375.928}, "of_which_Kumagai_Oba_correction_eV": 0.184, "nearest_atoms": ["N 1.02 1.02 0.00", "N -1.02 -1.02 0.00", "Mg -1.03 -1.03 2.09", "Mg -1.03 -1.03 -2.09", "Mg 1.03 1.03 2.09", "Mg 1.03 1.03 -2.09", "Mg -1.08 1.07 0.00", "Mg 1.07 -1.07 0.00", "Mg -1.02 -3.13 0.00", "Mg -3.13 -1.02 0.00", "Mg 1.02 3.13 0.00", "Mg 3.13 1.02 0.00"]}, {"method": "HSE06", "charge": -2, "stable_for_fermi_levels_eV": [3.42, 6.54], "net_spin_μB": 0, "structure": "One N lies on a 6-fold site of O, with 6 Mg at 2.03 to 2.07 Å. One N lies on a 6-fold site of O, with 6 Mg at 2.03 to 2.07 Å. Those two atoms are 3.05 Å apart.", "energy_eV": {"HSE06": 379.352}, "of_which_Kumagai_Oba_correction_eV": 0.745, "nearest_atoms": ["N 0.00 -1.08 -1.08", "N 0.00 1.08 1.08", "Mg 0.00 -3.11 -1.05", "Mg 0.00 3.11 1.05", "Mg 0.00 1.05 3.11", "Mg 0.00 -1.05 -3.11", "Mg 2.05 1.05 1.05", "Mg -2.05 -1.05 -1.05", "Mg -2.05 1.05 1.05", "Mg 2.05 -1.05 -1.05", "Mg 0.00 -0.99 0.99", "Mg 0.00 0.99 -0.99"]}], "search": {"charges_tried": [-4, -3, -2, -1, 0, 1, 2, 3, 4, 5, 6], "r2SCAN_relaxations_in_the_small_cell": 429, "r2SCAN_relaxations_in_the_main_cell": 43, "HSE06_relaxations": 18}, "host_crystal": {"lattice": "relaxed in r²SCAN", "primitive_cell_Å": ["2.1022 -2.1022 0.0000", "-2.1022 0.0000 -2.1022", "2.1022 2.1022 0.0000"], "atoms_Å": ["Mg 0.0000 0.0000 0.0000", "O 2.1022 0.0000 0.0000"], "static_permittivity_in_r2SCAN_xx_yy_zz": [9.8, 9.8, 9.8], "supercells": {"small": {"atoms": 78, "nearest_image_Å": 9.9}, "main": {"atoms": 160, "nearest_image_Å": 12.6, "matrix": [[1, 4, 5], [-1, -2, 3], [3, -2, -1]], "k_point": [0.23, -0.23, -0.25]}, "large": {"atoms": 350, "nearest_image_Å": 16}}}, "notes_on_the_results": {"notes_with_values_in_HSE06_unless_they_name_another_method": ["N_O–N_O(+4) has a charge correction of 3.0 eV, so its energy is less sure.", "N_O(+4) has a charge correction of 2.9 eV, so its energy is less sure."]}, "run_times": ["search of many r²SCAN relaxations, four at a time, in the small cell, 12 runs (78 atoms): 203 to 1,257 s each on 16 vCPUs (AMD EPYC).", "r²SCAN relaxation, in the main cell, 45 runs: 34 to 634 s each on 8 vCPUs (AMD EPYC, Intel Xeon).", "HSE06 band edges, in the primitive cell (2 atoms): 10 s on 32 vCPUs (AMD EPYC).", "r²SCAN band edges, in the primitive cell, 2 runs (2 atoms): 6 to 21 s each on 32 vCPUs (AMD EPYC).", "HSE06 relaxation, in the main cell, 19 runs: 5 to 31 s each on one H100.", "r²SCAN relaxation, in the large cell, 6 runs: 5 to 9 s each on one H100.", "PBE0 relaxation, in the main cell, 6 runs: 5 to 8 s each on one H100.", "PBE0 band edges, in the primitive cell (2 atoms): 7 s on 32 vCPUs (AMD EPYC)."]}